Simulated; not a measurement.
{"formula": "Mg2Ni2In", "space_group": "Immm", "property": "orbital make-up of the electronic states", "method": {"name": "r²SCAN, with Löwdin's projections of the states", "program": "our DFT code", "known_error": "In our tests on 61 crystals, our DFT code and VASP agreed within 0.05 eV on a centre and 1 point on a share nine times in ten, but another choice of orbitals often changes a share by 10 to 60% of itself, and typically moves a centre by 0.1 eV, or by 0.3 for an early metal's d and 0.7 for a metal's p."}, "notes": ["Our DFT code projects the states on free atoms' orbitals, made orthogonal by Löwdin's method, and our own script averages over energy, so counts and shares are approximate.", "A shell's centre is the mean energy of the middle 80% of its filled states, over all its element's atoms, and its marks are the means around their 10% and 90% points. Its count includes its share of the bonds, so a formally empty shell has one too.", "Energies are from the Fermi level, and states are counted down to −12 eV, or −17 for In 5s and In 5p. A shell may have gaps between its marks, so its centre is a mean and needn't be a level. Weight in a distant band can pull a mark far out, and the centre too.", "Densities of states are of both spins, and are converged to about 5%, except beside narrow peaks and in dips. Those at the Fermi level are averaged over about 0.1 eV, so beside a steep edge they take in its tail.", "The rest of the states lies in shells that aren't named, such as most elements' outer s, or in no orbital, as between the atoms. Most metals' empty p shells aren't projected on, so their neighbours' counts and shares take in part of that weight.", "These states are calculated without spin–orbit coupling, which would split In 5p."], "values": {"filled_shells": {"Ni 3d": {"electrons_per_atom": 9.0, "centre_eV": -1.67, "lower_mark_eV": -2.7, "upper_mark_eV": -0.8}, "In 5s": {"electrons_per_atom": 1.5, "centre_eV": -6.24, "lower_mark_eV": -8.2, "upper_mark_eV": -2.1}, "In 5p": {"electrons_per_atom": 3.1, "centre_eV": -3.23, "lower_mark_eV": -5.5, "upper_mark_eV": -0.7}}, "states_at_the_fermi_level_per_eV_per_atom": 0.43, "mean_states_per_eV_per_atom_in_ranges_from_the_fermi_level": {"−1.5 to 0 eV": 1.27, "−0.3 to 0 eV": 0.42, "0 to 0.3 eV": 0.42, "0 to 1.5 eV": 0.36}, "shares_at_the_fermi_level_percent": {"Ni 3d": 45, "In 5p": 26, "In 5s": 3, "the rest": 26}, "states_at_the_fermi_level_per_eV_per_atom_of_its_element": {"Ni 3d": 0.48, "In 5s": 0.068, "In 5p": 0.55}}, "structure": {"cell": {"a": 4.15, "b": 5.308, "c": 7.448}, "sites": [["Mg", "4i", 0, 0, 0.3027], ["Ni", "4g", 0, 0.2808, 0], ["In", "2b", 0, 0.5, 0.5]], "relaxed_in": "r²SCAN", "starting_structure": "a calculated one from the Alexandria database"}, "ground_state": {"method": "r²SCAN", "program": "our DFT code", "energy_above_hull_meV_per_atom": 39, "magnetic_order": "none"}, "notes_on_the_results": {"notes": ["Within 1.5 eV of the Fermi level the density of states, per eV and atom and averaged over about 0.1 eV, is highest (3.05) at −1.40 eV. It stays above half of that from −2.38 to −1.02 eV, which reaches beyond those 1.5 eV. Within 1.5 eV of the Fermi level it is lowest (0.24) at +1.30 eV."]}, "run_times": {"this_property": ["Our DFT code, r²SCAN single point with density of states (5 atoms, 11×11×11 k-mesh, 20×20×20 k-mesh for the density of states): 12 s on 16 vCPUs (AMD EPYC)."]}}